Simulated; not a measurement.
{"formula": "Mg4In2N", "space_group": "I4_1/amd", "property": "Raman spectrum", "method": {"name": "harmonic modes at Γ, from force constants by perturbation theory in r²SCAN", "program": "The DFT code, with our own scripts for the modes and their symmetries", "known_error": "In our tests on 8 metals, half of 23 measured Raman lines were met within 2.1%, but three were 13 to 15% off."}, "notes": ["Only a few kinds of bond are examined in naming a mode's motion, so it may also stretch others.", "The lines' areas aren't calculated.", "The k-points can move a metal's low modes far: in our tests a denser mesh raised one by half in one metal, and made a large imaginary one real in another."], "caution": "Some of these results are doubtful; see the notes after them.", "structure": {"origin_choice": 2, "cell": {"a": 4.393, "c": 26.34}, "sites": [["Mg", "8e", 0, 0.25, 0.1231], ["Mg", "8e", 0, 0.25, 0.7945], ["In", "8e", 0, 0.25, 0.2875], ["N", "4a", 0, 0.75, 0.125]], "relaxed_in": "r²SCAN", "starting_structure": "a calculated one, made by putting other elements into a structure from the Materials Project or the Crystallography Open Database and relaxing it with the learned potential PET-OMat"}, "values": {"lines_allowed_by_symmetry": 14, "strongest_line_cm-1": null, "strongest_line_percent_of_area": null, "strongest_line_efficiency_1e-9_per_cm_per_sr": null, "total_efficiency_1e-9_per_cm_per_sr": null, "lines": [{"frequency_cm-1": 83, "symmetry": "Eg", "kinetic_energy_and_motion": "In 69%, Mg 29%"}, {"frequency_cm-1": 112, "symmetry": "Eg", "kinetic_energy_and_motion": "In 66%, Mg 31%"}, {"frequency_cm-1": 119, "symmetry": "B1g", "kinetic_energy_and_motion": "In 54%, Mg 41%"}, {"frequency_cm-1": 136, "symmetry": "A1g", "kinetic_energy_and_motion": "In 99%"}, {"frequency_cm-1": 145, "symmetry": "B1g", "kinetic_energy_and_motion": "Mg 50%, In 45%"}, {"frequency_cm-1": 148, "symmetry": "Eg", "kinetic_energy_and_motion": "In 56%, Mg 41%"}, {"frequency_cm-1": 189, "symmetry": "A1g", "kinetic_energy_and_motion": "Mg 100%"}, {"frequency_cm-1": 197, "symmetry": "Eg", "kinetic_energy_and_motion": "Mg 97%"}, {"frequency_cm-1": 218, "symmetry": "Eg", "kinetic_energy_and_motion": "Mg 93%"}, {"frequency_cm-1": 289, "symmetry": "B1g", "kinetic_energy_and_motion": "Mg 93%"}, {"frequency_cm-1": 291, "symmetry": "Eg", "kinetic_energy_and_motion": "Mg 84%, N 16%"}, {"frequency_cm-1": 310, "symmetry": "A1g", "kinetic_energy_and_motion": "Mg 100%"}, {"frequency_cm-1": 417, "symmetry": "Eg", "kinetic_energy_and_motion": "N 74%, Mg 26%; stretches Mg–N"}, {"frequency_cm-1": 522, "symmetry": "B1g", "kinetic_energy_and_motion": "N 84%, Mg 16%; stretches Mg–N"}], "optical_modes_by_where_symmetry_allows_them": {"Raman": "3A1g + 4B1g + 7Eg", "infrared": "3A2u + 6Eu", "neither Raman nor infrared": "3B2u"}}, "ground_state": {"method": "r²SCAN", "program": "dft", "energy_above_hull_meV_per_atom": 14, "magnetic_order": "none"}, "notes_on_the_results": {"notes": ["In r²SCAN the crystal has no gap, so any laser would be in resonance.", "A separate calculation of its harmonic spectrum, by frozen waves, found no imaginary mode at its own wavevectors."]}, "run_times": {"this_property": ["r²SCAN DFPT Γ-point phonons with their ground state (14 atoms, 400 k-points): 47 min on 16 vCPUs (Intel Xeon)."]}}